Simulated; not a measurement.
{"formula": "NiPdAg", "space_group": "P4/nmm", "property": "magnetocrystalline anisotropy and orbital moments", "method": {"name": "r²SCAN with spin–orbit coupling, in the projected form, by second variation, summed by tetrahedra", "program": "dft", "known_error": "On 20 ferromagnetic metals in our tests, given their measured structures and orders, it had the measured easy direction for 16 and the anisotropy constant within a factor of two for 10, but another order can reverse its sign. r²SCAN has no unique form for spins that can tilt. On 60 random magnets with small cells, in the DFT code but with smearing, older PAW data and coarser k-meshes, the spin–orbit part in its multicollinear form, which we trust less, differed from the projected form's by a median of 21%, and had the other sign for 6. In the projected form, second variation came within 10% of self-consistent runs for 56 of the 58 of those that had both."}, "notes": ["The anisotropy is for 0 K, and includes the dipolar energy. We haven't tested the orbital moments against measurements.", "The remaining notes are on the crystal's structure and ground state.", "r²SCAN can give a metal moments that are too large, or that the real one lacks, and can choose the wrong order."], "caution": "The crystal's structure or ground state is in some doubt; see the notes after the results.", "structure": {"origin_choice": 2, "cell": {"a": 2.797, "c": 10.93}, "sites": [["Ni", "2c", 0.25, 0.25, 0.0618], ["Pd", "2c", 0.25, 0.25, 0.7858], ["Ag", "2c", 0.25, 0.25, 0.4022]], "relaxed_in": "r²SCAN", "starting_structure": "a calculated one from the Alexandria database"}, "values": {"anisotropy_constant_MJ_per_m3": -0.39, "anisotropy_energy_meV_per_magnetic_atom": -0.1, "easy_plane_at_right_angles_to": "c", "direction_is_clear_of_the_k_point_error": true, "field_that_turns_it_out_of_the_plane_T": 3.7, "spin_magnetisation_T": 0.26, "orbital_moments_μB": {"spins along c": {"Ni": 0.055, "Pd": 0.019}, "spins along a": {"Ni": 0.06, "Pd": 0.016}}}, "ground_state": {"method": "r²SCAN", "program": "dft", "energy_above_hull_meV_per_atom": 51, "magnetic_order": "ferromagnetic", "kind_of_order_is_decided_in_this_method": false}, "notes_on_the_results": {"notes": ["Spin–orbit coupling is added to the collinear state by second variation. In r²SCAN the spin moments within atomic spheres are Ni 0.89, Pd 0.15 μB.", "The spins lie in the plane at right angles to c. Along c they cost 0.104 meV per magnetic atom more, so K = −0.390 MJ/m³, to within about 0.038 from the k-points and how they are summed.", "In meV per magnetic atom, the energy along a less that along c is made of −0.083 from spin–orbit coupling in second variation with smearing, −0.010 from removing the smearing and −0.010 from the dipolar fields between the atoms (without a sample's shape). Half the change in each element's spin–orbit energy is Ni −0.082, Pd −0.003, Ag −0.008. That splits what two elements cause together equally between them, and would add up to the first part if second order were exact.", "Orbital moments are means over a site's atoms, projected on orthogonalised (Löwdin) atomic orbitals, in second variation, and positive where parallel to the atom's spin.", "As a magnet it has no easy axis, and so no magnetic hardness.", "The dipolar part is summed over the spin density of the run without spin–orbit coupling. It leaves out each atom's field on itself, taking an atom to be all the points that lie nearest to it.", "In its projected form, r²SCAN sees the spin density only along the direction that is being tested, so a tilt of the spins away from that direction has no exchange field.", "The finest k-mesh has 5,408 points. The directions' energies are summed on it by tetrahedra, which have no smearing but converge more slowly with the k-mesh. The density, the spin and orbital moments and the elements' shares have a Gaussian smearing of 0.1 eV. The PAW data and the cutoff, of 528 eV, are the defaults of the DFT code.", "The remaining notes are on the crystal's structure and ground state.", "The magnetic order is undecided, since the lowest states are too close to rank with confidence."]}, "run_times": {"this_property": ["r²SCAN single point (6 atoms, 676 k-points, spin-polarised): 18 s on 4 vCPUs (Intel Xeon).", "NumPy and SciPy, dipolar sum over the spin density: 2 s on 4 vCPUs (Intel Xeon).", "r²SCAN single point with force-theorem magnetic anisotropy, continued from the converged state (6 atoms, 676 k-points, 5,408-point k-mesh for the non-self-consistent bands, spin-polarised): 2.1 min on 4 vCPUs (Intel Xeon).", "Together these used 9.8 vCPU-minutes."]}}